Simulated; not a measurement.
{"formula": "TmAgS2", "space_group": "I4_1md", "property": "Raman spectrum", "method": {"name": "harmonic modes at Γ, from force constants, Born charges and Raman tensors by perturbation theory in r²SCAN, with Placzek's formula for a powder's areas at 532 nm and 300 K, off resonance", "program": "Our DFT code, with our own scripts for the modes, their symmetries and their areas", "known_error": "In our tests on 40 insulators, half of 110 measured Raman lines were met within 1.4%, and nine in ten within 7%."}, "notes": ["Strongest means of largest area. Widths aren't calculated, and a narrow line may stand taller.", "Only a few kinds of bond are examined in naming a mode's motion, so it may also stretch others.", "Our tests of these vibrations against measurement had no crystal with a partly filled 4f shell in the core.", "Stability away from Γ wasn't calculated.", "The remaining notes are on the crystal's structure and ground state.", "A real form can lie above another if it is made at high pressure or temperature. DFT can also misrank two forms, as r²SCAN puts rutile above anatase, and hcp Co above bcc.", "Tm is calculated as trivalent, with its 4f electrons held in the core, so their moment and levels are left out. Its PAW file is pslibrary's, regenerated with an added f projector that was set by agreement with VASP.", "Tm's empty 4f level may really lie below the conduction band, and narrow the gap.", "r²SCAN puts Cu's and Ag's filled d levels too high, so such a compound's gap is typically 0.6 to 1.1 eV too narrow, and can close."], "caution": "Some of these results are doubtful; see the notes after them.", "structure": {"cell": {"a": 5.354, "c": 11.871}, "sites": [["Ag", "4a", 0, 0, 0], ["Tm", "4a", 0, 0, 0.4624], ["S", "4a", 0, 0, 0.233], ["S", "4a", 0, 0, 0.6876]], "relaxed_in": "r²SCAN", "starting_structure": "a calculated one from the Materials Project"}, "values": {"lines_allowed_by_symmetry": 14, "strongest_line_cm-1": null, "strongest_line_percent_of_area": null, "strongest_line_efficiency_1e-9_per_cm_per_sr": null, "total_efficiency_1e-9_per_cm_per_sr": null, "lines": [{"frequency_cm-1": 12, "symmetry": "E", "area_percent_of_strongest": null, "kinetic_energy_and_motion": "Ag 87%"}, {"frequency_cm-1": 37, "symmetry": "E", "area_percent_of_strongest": null, "kinetic_energy_and_motion": "Ag 64%, Tm 28%"}, {"frequency_cm-1": 44, "symmetry": "B1", "area_percent_of_strongest": null, "kinetic_energy_and_motion": "Ag 99%"}, {"frequency_cm-1": 46, "symmetry": "A1", "area_percent_of_strongest": null, "kinetic_energy_and_motion": "Ag 68%, Tm 24%"}, {"frequency_cm-1": 64, "symmetry": "E", "area_percent_of_strongest": null, "kinetic_energy_and_motion": "Tm 95%"}, {"frequency_cm-1": 108, "symmetry": "B1", "area_percent_of_strongest": null, "kinetic_energy_and_motion": "Tm 95%"}, {"frequency_cm-1": 147, "symmetry": "E", "area_percent_of_strongest": null, "kinetic_energy_and_motion": "S 88%; stretches Ag–S"}, {"frequency_cm-1": 183, "symmetry": "E", "area_percent_of_strongest": null, "kinetic_energy_and_motion": "S 86%; stretches Ag–S"}, {"frequency_cm-1": 185, "symmetry": "A1", "area_percent_of_strongest": null, "kinetic_energy_and_motion": "S 74%, Tm 26%; stretches Tm–S"}, {"frequency_cm-1": 238, "symmetry": "A1", "area_percent_of_strongest": null, "kinetic_energy_and_motion": "S 99%; stretches Tm–S"}, {"frequency_cm-1": 245, "symmetry": "B1", "area_percent_of_strongest": null, "kinetic_energy_and_motion": "S 98%; stretches Tm–S"}, {"frequency_cm-1": 257, "symmetry": "B1", "area_percent_of_strongest": null, "kinetic_energy_and_motion": "S 97%; stretches Tm–S and Ag–S"}, {"frequency_cm-1": 265, "symmetry": "E", "area_percent_of_strongest": null, "kinetic_energy_and_motion": "S 93%; stretches Tm–S"}, {"frequency_cm-1": 296, "symmetry": "E", "area_percent_of_strongest": null, "kinetic_energy_and_motion": "S 96%; stretches Tm–S"}], "optical_modes_by_where_symmetry_allows_them": {"Raman": "4B1", "Raman and infrared": "3A1 + 7E"}, "mean_electronic_permittivity": 6.85}, "ground_state": {"method": "r²SCAN", "program": "our DFT code", "energy_above_hull_meV_per_atom": 18, "magnetic_order_without_4f_moments": "none"}, "notes_on_the_results": {"notes": ["The program's own bound on the numerical error of the Raman tensors, in r²SCAN, stayed over a quarter of their largest entry on the meshes that were tried. That happens where the bands are light and the gap is narrow, and here the gap on the k-mesh is about 1.6 eV. So the lines' areas are unsettled, and nothing that rests on them counts as a value.", "Its lines under 50 cm⁻¹ aren't counted among the strongest, in the shares or in the efficiencies. They lie close to the laser's own line, and their areas go nearly as the inverse square of an unsure frequency. As calculated, and in percent of the strongest line above 50 cm⁻¹, those areas are 459 at 12, 47 at 37, 58 at 44 and 231 at 46 cm⁻¹.", "By the unsettled areas, the line of largest area above 50 cm⁻¹, at 64 cm⁻¹ and of symmetry E, has an efficiency of 316 × 10⁻⁹ per cm and steradian, and 33% of the area of all the transverse lines above 50 cm⁻¹. Together, they have 943 × 10⁻⁹ per cm and steradian.", "The line at 147 cm⁻¹ is 94% as strong as the strongest, so a small error could make them change places.", "For the three strongest lines above 50 cm⁻¹ by the unsettled areas, the sites with at least 15% of the kinetic energy are: Tm (95%) in the E line at 64 cm⁻¹; S2 (82%) in the E line at 147 cm⁻¹; S2 (63%) and S1 (37%) in the A1 line at 238 cm⁻¹. An element's sites are numbered in the structure's order.", "The Raman tensors hadn't settled with the k-points and the real-space grids. Our DFT code bounds their error by 41% of the largest entry, and a strength goes as their square.", "With a least direct gap of only 2.61 eV in r²SCAN, the Raman strengths are rough, and in our test a gap of 1.2 eV gave ZnO the wrong strongest line. They grow fast as a gap narrows, so any error in the gap shows in them, and a laser of 2.33 eV that is near the real gap, or above it, gives other strengths, by resonance.", "The lowest frequency is too near zero to tell whether the crystal would distort, since for such a vibration a real one under 20 cm⁻¹ can't be told from an imaginary one.", "Polar modes are given at their transverse frequencies, with only the Raman area that is scattered within about 15 cm⁻¹ of those. Their longitudinal and oblique waves scatter at other frequencies, up to 323 cm⁻¹, and are left out of the lines, the total and the shares.", "The remaining notes are on the crystal's structure and ground state.", "The crystal lies 18 meV per atom above another structure of this formula, one built by analogy in space group Pnma."]}, "run_times": {"this_property": ["Our DFT code, r²SCAN DFPT Γ-point phonons, permittivity and Born charges with their ground state (8 atoms, 5×5×5 k-mesh, 6×6×6 k-mesh for the field's response in a reduced basis, 8×8×8 k-mesh for the sum of the electric susceptibility): 3.2 min on 16 vCPUs (Intel Xeon).", "Our DFT code, r²SCAN DFPT Γ-point phonons with their ground state (8 atoms, 392 k-points): 6.0 min on 16 vCPUs (Intel Xeon).", "Our DFT code, r²SCAN DFPT Raman tensors and χ⁽²⁾ with their ground state, 2 runs (8 atoms, 6×6×6 non-uniform k-mesh for the field's response in a reduced basis): 3.5 min (6×6×6 k-mesh) and 6.7 min (5×5×5 k-mesh) on 16 vCPUs.", "Together these used 5.2 vCPU-hours."]}}